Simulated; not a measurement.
{"formula": "Ca2MgCrN4", "space_group": "Pmn2_1", "property": "surface energy and band edges", "of": {"face": "(1 2 0)", "termination": "Ca, with MgN (out of MgN2) at 0.13 Å, N (out of MgN2) at 0.61 Å and N at 1.33 Å beneath it as cut"}, "method": {"name": "r²SCAN on a slab", "program": "dft"}, "notes": ["The cut isn't flat, but goes round some atoms.", "The cut breaks 9.8 Ca–N (2.32 to 2.37 Å) and 2.5 Mg–N (2.18 Å) bonds per nm², for the two new faces together.", "The slab is bare and stoichiometric. A learned potential (PET-OMat) chose its cut and starting positions, from which r²SCAN relaxed it.", "The remaining notes are on the crystal's structure and ground state.", "The gap in r²SCAN is typically 20 to 30% too narrow, by our tests."], "caution": "Some of these results are doubtful; see the notes after them.", "structure": {"cell": {"a": 6.875, "b": 6.209, "c": 5.384}, "sites": [["Ca", "4b", 0.2487, 0.1888, 0], ["Mg", "2a", 0, 0.3427, 0.4864], ["Cr", "2a", 0, 0.6689, 0.9769], ["N", "2a", 0, 0.4212, 0.1163], ["N", "2a", 0, 0.6287, 0.6652], ["N", "4b", 0.2193, 0.8111, 0.0455]], "relaxed_in": "r²SCAN", "starting_structure": "a calculated one from the Alexandria database", "slab": {"atoms": 64, "thickness_A": 11.3, "surface_cell": {"a": 5.38, "b": 15.09, "gamma": 90.0}}}, "values": {"surface_energy_J_per_m2": null, "ionisation_energy_eV": null, "electron_affinity_eV": null}, "ground_state": {"method": "r²SCAN", "program": "dft", "energy_above_hull_meV_per_atom": 106, "magnetic_order": "none"}, "notes_on_the_results": {"notes": ["More than 3.5 Å below the face, neighbouring atoms move 1.3 Å against each other as the slab relaxes, so it may no longer be a piece of this crystal. So its figures are unreliable, and none is given as a value."], "on_the_method": {"known_error": "None applies, since it gives no value."}}, "run_times": {"this_property": ["The learned potential PET-OMat, first guess at the structure, which DFT may not use (16 atoms): 8 s on 4 vCPUs (Intel Xeon).", "The learned potential PET-OMat, screening and relaxations of candidate slabs, 3 runs (at most 128 atoms): from 2.0 min (1 face) to 18 min (12 faces) on 16 vCPUs (AMD EPYC), summing to 26 min.", "r²SCAN relaxation in a fixed cell, 5 runs (cell with vacuum): from 19 s (48 atoms, 9 k-points, 3 steps) to 3.4 min (160 atoms, 4 k-points, 6 steps) on 16 vCPUs (Intel Xeon), summing to 7.4 min.", "r²SCAN single point, 4 runs (cell with vacuum): from 66 s (96 atoms, 6 k-points) to 3.6 min (160 atoms, 6 k-points) on 16 vCPUs (Intel Xeon), summing to 7.3 min.", "r²SCAN single point, 6 runs: from 26 s (16 atoms, 48 k-points) to 82 s (48 atoms, 12 k-points, cell with vacuum) on 4 vCPUs (Intel Xeon), summing to 4.8 min.", "r²SCAN single point with band energies, 2 runs (cell with vacuum): 43 s (48 atoms, 12 k-points, bands at 22 k-points) and 6.6 min (160 atoms, 6 k-points, bands at 14 k-points) on 16 vCPUs (Intel Xeon).", "r²SCAN single point with band energies, 2 runs (16 atoms, bands at 1 k-point): 13 s (36 k-points) and 15 s (54 k-points) on 4 vCPUs (Intel Xeon).", "HSE06 single point with band energies (16 atoms, 54 k-points, bands at 2 k-points): 68 s on 16 vCPUs (AMD EPYC).", "HSE06 single point, 2 runs (cell with vacuum): 83 s (32 atoms, 6 k-points) and 5.9 min (96 atoms, 4 k-points) on 16 vCPUs (Intel Xeon).", "Together these used 15 vCPU-hours.", "These runs were for 3 cuts of its faces together."]}}